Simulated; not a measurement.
{"formula": "ZnF2", "space_group": "P4_2/mnm", "property": "point defect", "of": {"defect": "Sc on Zn's site"}, "method": {"name": "r²SCAN supercell at one k-point, searched from several starting structures in PBEsol, relaxed in VASP, given its energies by single points in our DFT code, corrected for its size, and set against HSE06's band edges", "program": "VASP 6.6.1 for the supercells' structures, with our DFT code for their energies, our DFT code for the band edges and the permittivity, and pydefect 0.10.1 for the correction", "known_error": "Twenty donors' levels were 0.15 eV from measured ones on average, but the seven deeper than 0.1 eV were 0.4 off and the worst 1.4; formation energies were 0.5 eV off for Schottky and Frenkel pairs, nearly all in halides, and a like calculation of neutral oxygen vacancies was 0.8 eV off. All those tests but the oxygen vacancies' had VASP's energies for the supercells, and not our DFT code's. The cells weren't relaxed again in our DFT code, which would usually change the energies only slightly. A capture's relaxation and emission peak are more sensitive to that."}, "notes": ["Charges from +1 to −1 were calculated, in a supercell of 78 atoms whose images lie 9.9 Å apart. There, at one mean-value k-point, away from Γ, VASP relaxed ten defect structures with PBEsol, and then, with r²SCAN, the best at each charge that the defect held. A relaxation stops, often at its first step in the second functional, once it is predicted to gain under 4 meV more in the first or 8 meV in the second, and that gain is counted. One that runs out of steps may have up to 50 meV left. The size correction (after Kumagai and Oba) uses a static permittivity of 6.4 to 8.1 by axis.", "The remaining notes are on the crystal's structure and ground state.", "The gap of a halide in r²SCAN is typically 25 to 35% too narrow, by our tests."], "caution": "Some of these results are doubtful; see the notes after them.", "structure": {"cell": {"a": 4.703, "c": 3.127}, "sites": [["Zn", "2a", 0, 0, 0], ["F", "4f", 0.3032, 0.3032, 0]], "relaxed_in": "r²SCAN", "starting_structure": "a measured one from the Crystallography Open Database"}, "values": {"host_band_gap_eV": 6.15, "stable_charges": [1, 0], "further_charges_may_be_stable": true, "transition_levels": [{"charges": "+1/0", "above_valence_band_eV": 5.3, "below_conduction_band_eV": 0.85, "kind": "electron localised at the defect"}], "formation_energy_with_fermi_level_at_valence_band_top_eV": {"+1": -4.34, "0": 0.95}, "formation_energy_with_fermi_level_in_mid_gap_eV": -1.27, "growth_for_these_energies": {"favours_the_defect": "most", "chemical_potentials_from_elements_at_0_K_eV": {"Sc": -5.37, "Zn": 0.0}, "in_equilibrium_with": ["elemental Zn", "solid ScF₃ from the Materials Project"]}, "unpaired_electrons": {"+1": 0, "0": 1}, "capture_of_a_carrier": {"charge_before": 0, "captures": "hole", "zero_phonon_line_eV": 5.3, "relaxation_energy_eV": 1.54, "mean_phonon_energy_meV": 54, "huang_rhys_factor": 28.7, "classical_barrier_to_nonradiative_capture_eV": 2.3, "emission_peak_if_radiative_eV": 3.76, "emission_width_at_300_K_eV": 0.77}}, "ground_state": {"method": "r²SCAN", "program": "our DFT code", "energy_above_hull_meV_per_atom": 0, "magnetic_order": "none"}, "notes_on_the_results": {"notes": ["Aligned by the mean electrostatic potential, HSE06's valence-band top lies 1.40 eV below r²SCAN's, and its conduction-band bottom 0.54 eV above r²SCAN's, whose gap is 4.22 eV with the supercell's settings. Unless it is said below, a deep level stays put while those edges move, so its depth changes by that edge's shift.", "The formation energies and levels are from single points in our DFT code with r²SCAN, at the same k-point, on the structures that VASP relaxed: the perfect cell's and the defect's at a charge of +1, and also as the trapped electron distorts it. The elements' energies are our DFT code's too, as the chemical potentials are. The structures, the spins, the orbitals that decide which states count and the relaxation that follows a capture are VASP's. So are r²SCAN's own gap and band edges above, and the energy by which the perfect crystal traps a carrier, which therefore compares only roughly with the energies here.", "At the level (+1/0) the electron is localised on a single Sc (one with 6 F neighbours). Its energy is taken from the orbital that it fills, in the distorted cell with that orbital empty, since r²SCAN would spread it out, and moves with the conduction-band bottom from r²SCAN to HSE06. It isn't known whether the defect can turn negative, since no starting structure put a second electron into the first one's distortion.", "At a charge of +1, it has 6 F at 2.03 Å, where Zn had 6 F at 2.03 Å. At a charge of 0 the defect has the localised electron. 95% of its orbital is on one Sc. The Sc's 6 bonds to F, of 2.03 Å, lengthen by between 0.08 and 0.14 Å.", "At a charge of 0 the defect can capture a hole from the valence-band top, which frees 5.30 eV. The atoms then move, by 2.0 amu^½ Å in mass-weighted distance, and give 1.54 eV to phonons, so the emission peaks at 3.76 eV. Of that relaxation, 0.60 eV is the correction for the cell's size, mostly for the ions' polarisation beyond it. The motion and its forces are only those within the cell. By the forces that set off that motion, the phonons' mean energy is 54 meV, and so the Huang–Rhys factor is 29. That makes the band 0.68 eV wide at half its height in the cold, and 0.77 eV at 300 K. The two states' parabolas cross 2.3 eV up, which is the classical barrier to capture without light. Any error in HSE06's gap passes into these energies. Stiff modes rule the phonons' mean energy, so the Huang–Rhys factor is a lower bound. The hole is taken from its band's edge, though by this method it first traps itself in this crystal, by 0.93 eV, which would lower the zero-phonon line by as much. In our tests in GaN, this method's emission peaks were 0.15 to 0.9 eV too low.", "Where Sc has a partly filled d or f shell, its levels are less sure, since r²SCAN misplaces such a shell. At a charge of −1 the extra electrons spread widely from each of the search's usual starting structures that settled in PBEsol, whose conduction band lies too low. So four distorted starting structures were relaxed again at a k-point where that band lies 0.82 eV higher. None gave a settled structure with those electrons localised in the gap. A DX centre isn't ruled out.", "F₂ is taken as no richer than at 1000 K and 1 bar, and all else is at 0 K. With the Fermi level less than 4.34 eV above the valence-band top its energy is below zero, so it would form until it had pushed the Fermi level back.", "Only the nearest neighbours are listed, so longer bonds may be left out. HSE06 often makes so wide a gap too narrow, by a few tenths of an eV or, in the widest, by over 2 eV, so levels may lie further from one edge or both than is given, and one just inside the true gap may be missed. The edges' error also passes into the formation energies of charged states, and of those with a shallow or localised carrier."]}, "run_times": {"this_property": ["Our DFT code, r²SCAN single point, 4 runs: from 5 s (6 atoms, 128 k-points) to 34 s (78 atoms, 1 k-point, charged cell) on 4 vCPUs, summing to 81 s.", "Our DFT code, HSE06 single point with band energies (6 atoms, 64 k-points, bands at 2 k-points): 11 s on 16 vCPUs (AMD EPYC).", "Our DFT code, r²SCAN single point with band energies, 2 runs (6 atoms, 250 k-points): 5 s (bands at 23 k-points) and 6 s (bands at 4 k-points) on 4 vCPUs.", "Our DFT code, r²SCAN DFPT Γ-point phonons, permittivity and Born charges with their ground state (6 atoms, 128 k-points, further k-points of its own for the field's response): 23 s on 4 vCPUs (AMD EPYC).", "pydefect, finite-size charge corrections, 14 runs: 2 s each on 4 vCPUs (AMD EPYC), summing to 28 s.", "Its runs, timed or not, include those on the perfect crystal, and any on an element, but not those behind its hull of competing phases."]}}